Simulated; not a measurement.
{"formula": "Li2MnSiO4", "space_group": "Pnma", "property": "altermagnetism and spin splitting", "method": {"name": "r²SCAN+U (U = 1.7 eV on Mn)", "program": "dft", "known_error": "Its classing of a given order agreed with a second analysis for all 137 antiferromagnets in our tests, so it is as sure as the calculated order and structure."}, "notes": ["In the calculated order, spins are opposed in half of the Mn–Mn pairs at 4.42 Å and in all at 5.01 Å. The real crystal's pattern can be another.", "The remaining notes are on the crystal's structure and ground state.", "In our tests on oxides of divalent Mn or Ni, the gap in r²SCAN with a U was mostly too narrow, by up to 1.8 eV.", "r²SCAN+U can choose the wrong magnetic order, or give one to a crystal that really has none."], "structure": {"cell": {"a": 10.697, "b": 6.31, "c": 5.009}, "sites": [["Li", "8d", 0.0874, 0.001, 0.1797], ["Mn", "4c", 0.1644, 0.25, 0.6795], ["Si", "4c", 0.3391, 0.25, 0.172], ["O", "4c", 0.1916, 0.25, 0.2674], ["O", "4c", 0.343, 0.25, 0.8453], ["O", "8d", 0.0912, 0.538, 0.7865]], "relaxed_in": "r²SCAN+U (U = 1.7 eV on Mn)", "starting_structure": "a calculated one from the Materials Project"}, "values": {"is_altermagnet": false, "largest_spin_moment_within_a_sphere_μB": 4.08, "best_other_order_less_best_altermagnet_meV_per_magnetic_atom": -3.3}, "ground_state": {"method": "r²SCAN+U", "program": "dft", "energy_above_hull_meV_per_atom": 0, "magnetic_order": "antiferromagnetic"}, "notes_on_the_results": {"notes": ["It isn't an altermagnet, since a translation takes one spin's atoms to the other's, which makes the two spins' bands the same at every k-point. Of the orders that were searched, the best altermagnet lies 3.3 meV per Mn higher. That compares the best order of each sort on the structure and k-points of the search's rougher runs, and so leaves out what each gains by relaxing."]}}